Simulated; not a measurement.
{"formula": "Cu2ZnZrS4", "space_group": "I-42m", "property": "large polarons", "method": {"name": "r²SCAN, by Fröhlich's model and Feynman's solution of it, from the band masses, the Born charges and the vibrations at Γ", "program": "dft", "known_error": "In our tests on six simple semiconductors and halides, the electrons' coupling lay within 20% of the value that follows from measurements in five (listed by Devreese, arXiv:cond-mat/0004497) and was half of it in CuCl (whose measured phonon we took from memory), and holes, edges of d or f bands and compounds of Pb, Bi or Po weren't tested."}, "notes": ["Masses are in electron masses, at the polar phonons' energy from each band edge, and α is the Fröhlich coupling. The model leaves out short-range forces, which can trap a carrier whatever its α.", "Here k is in the reciprocal vectors of the cell that is given.", "The remaining notes are on the crystal's structure and ground state.", "r²SCAN puts Cu's and Ag's filled d levels too high, so such a compound's gap is typically 0.6 to 1.1 eV too narrow, and can close."], "caution": "Some of these results are doubtful; see the notes after them.", "structure": {"cell": {"a": 5.475, "c": 10.6}, "sites": [["Cu", "4d", 0, 0.5, 0.25], ["Zn", "2a", 0, 0, 0], ["Zr", "2b", 0, 0, 0.5], ["S", "8i", 0.2421, 0.2421, 0.1317]], "relaxed_in": "r²SCAN", "starting_structure": "a calculated one from the Alexandria database"}, "values": {"electron_frohlich_coupling": null, "electron_polaron_binding_meV": null, "electron_polaron_mass_m_e": null, "hole_frohlich_coupling": 1.25, "hole_polaron_binding_meV": 46, "hole_polaron_mass_m_e": 4.1, "mean_longitudinal_polar_phonon_meV": 36}, "ground_state": {"method": "r²SCAN", "program": "dft", "energy_above_hull_meV_per_atom": 68, "magnetic_order": "none"}, "notes_on_the_results": {"notes": ["ε∞ is 8.14 and ε₀ is 11.2, and 1/ε∞ − 1/ε₀, as a mean over directions, is 0.0333. The longitudinal polar modes that screen most lie between 20 and 48 meV.", "Electrons, at the zone-boundary point k = (0, 0, 1): the conductivity mass is 0.87, and α uses ⟨√m⟩² = 0.99. Summed over the polar modes, α is 0.62, and with a mean phonon of 37 meV the length √(ħ/2mω) is 10.3 Å. The polaron is bound by 22.9 meV, and its mass is 1.0. With the band's anisotropy, the coupling adds to the polaron's mass, to first order, as α = 0.83 would in a round band. By direction and band, the masses run from about 0.52 to 8.9 or more, so one mass stands for them only roughly. None of these numbers for the electrons counts as a value, since in r²SCAN another valley at Γ, or a flat stretch of the band, lies within 0.05 eV of their edge, and the model leaves that out.", "Holes, at the zone-boundary point k = (0, 0, 1): the conductivity mass is 3.2, and α uses ⟨√m⟩² = 3.7, over 2 bands. Summed over the polar modes, α is 1.25, and with a mean phonon of 36 meV the length √(ħ/2mω) is 5.4 Å. The polaron is bound by 46.1 meV, and its mass is 4.1. By direction and band, the masses run from about 0.76 to 14 or more, so one mass stands for them only roughly. So heavy a carrier, with so short a length, may really be a small polaron, which this model doesn't describe. The band is no ellipsoid, and by a rough estimate its warping could change the polaron's mass by a tenth to a fifth. Another valley at a point near k = (0.46, 0.46, 0), 0.06 eV further from the gap, is left out.", "Each band within 0.12 eV of an edge is calculated out to 0.4 Å⁻¹ from it, and interpolated smoothly between the calculated directions. The conductivity mass is from the carriers' mean squared speed in those bands, by Boltzmann's weights. Their kT is set to two fifths of the phonons' energy, so that a parabolic band's current would be carried at that energy.", "For the coupling and the range of masses, a band is taken as a parabola in each direction, which understates α and the polaron's mass where it flattens further out. Where it doesn't reach the phonons' energy, the parabola is fitted where it comes nearest to that, and is rough. In the coupling, a split-off band counts by its Boltzmann factor at 300 K, or is left out if it's over 0.04 eV away and flat in some direction. A polaron's mass is the conductivity mass times the factor that Feynman's whole solution gives for the ellipsoid that best fits its band.", "With so narrow a calculated gap, ε∞ and a light band's mass can be far off, and the polarons' values with them."]}, "run_times": {"this_property": ["r²SCAN DFPT Γ-point phonons, permittivity and Born charges with their ground state (8 atoms, 147 k-points, further k-points of its own for the field's response): 47 s on 16 vCPUs (Intel Xeon).", "r²SCAN single point with band energies, 6 runs (8 atoms, 75 k-points): from 9 s (bands at 8 k-points) to 22 s (bands at 49 k-points) on 4 vCPUs (Intel Xeon), summing to 91 s.", "r²SCAN single point with band energies (8 atoms, 75 k-points, bands at 169 k-points): 68 s on 4 vCPUs (Intel Xeon).", "Together these used 23 vCPU-minutes."]}}